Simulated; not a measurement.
{"formula": "Ba2PbUO6", "space_group": "Fm-3m", "property": "dielectric response", "method": {"name": "r²SCAN perturbation theory, at 0 K", "program": "dft", "known_error": "In our tests of r²SCAN on salts of Pb or Bi, without spin–orbit coupling, no electronic permittivity under 10 was compared with a measurement, but no tested crystal had Pa or a heavier actinide."}, "notes": ["The indices and the reflectance, at normal incidence, hold well below the gap and above the vibrations, and the polarisability is by Clausius and Mossotti's relation.", "Tensors have x along a and y in the plane of a and b, and a Born tensor is that of the atom at its site's listed position, with a row for each direction of the field.", "The listed frequencies are harmonic, at Γ and transverse, with each degenerate set given once, and a negative one is imaginary. Stability away from Γ wasn't calculated.", "The remaining notes are on the crystal's structure and ground state.", "Where empty 5f levels set the gap, that in r²SCAN can be far narrower than a hybrid functional's, and we haven't tested it against measurement.", "With spin–orbit coupling a gap in r²SCAN is usually too narrow, so it needn't be nearer the real one than the gap without."], "caution": "Some of these results are doubtful; see the notes after them.", "structure": {"cell": {"a": 8.961}, "sites": [["Ba", "8c", 0.25, 0.25, 0.25], ["Pb", "4a", 0, 0, 0], ["U", "4b", 0.5, 0.5, 0.5], ["O", "24e", 0.2686, 0, 0]], "relaxed_in": "r²SCAN", "starting_structure": "a calculated one from the Materials Project"}, "values": {"static_permittivity": null, "electronic_permittivity": 5.31, "ionic_permittivity": null, "refractive_index": 2.3, "principal_refractive_indices": [2.305, 2.305, 2.305], "birefringence": 0.0, "reflectance_below_the_gap": 0.156, "electronic_polarisability_Å3_per_formula_unit": 25.3, "static_permittivity_tensor": null, "electronic_permittivity_tensor": [[5.31, 0, 0], [0, 5.31, 0], [0, 0, 5.31]], "born_charges_e": [{"site": "Ba", "mean": 2.78}, {"site": "Pb", "mean": 3.96}, {"site": "U", "mean": 6.05}, {"site": "O", "mean": -2.6, "tensor": [[-5.34, 0, 0], [0, -1.22, 0], [0, 0, -1.22]]}], "infrared_active_frequencies_cm-1": [-55, 119, 220, 463], "permittivity_that_each_adds": null, "other_optical_frequencies_cm-1": [-175, 8, 127, 270, 466, 727], "highest_polar_longitudinal_frequency_cm-1": 647}, "ground_state": {"method": "r²SCAN", "program": "dft", "energy_above_hull_meV_per_atom": 115, "magnetic_order": "none"}, "notes_on_the_results": {"notes": ["The least direct gap is only 1.21 eV in r²SCAN, whose gaps are usually too narrow, and spin–orbit coupling is left out, so the electronic permittivity and the figures that follow from it may be far off.", "The static permittivity is too unsure to count as a result. A vibration at Γ is imaginary, at 175i cm⁻¹, so in r²SCAN the crystal would distort, unless zero-point motion or heat holds it. The ions' response holds only at a minimum. Moving the atoms along the vibration at 175i cm⁻¹ would lower the space group to I4/m, R-3 or C2/m, or further, depending on how its components are combined. From the electrons and the real vibrations alone, the static permittivity would be 13.9. That leaves out a polar vibration that came out imaginary or at zero, so a real crystal's value may be far higher for a field along that vibration's dipole.", "The lowest optical vibration's kinetic energy is 100% O, and the highest one's 100% O.", "The structure's symmetry forbids piezoelectricity."]}, "run_times": {"this_property": ["r²SCAN DFPT Γ-point phonons, permittivity and Born charges with their ground state (10 atoms, 5×5×5 k-mesh, 6×6×6 k-mesh for the field's response in a reduced basis, 10×10×10 k-mesh for the sum of the electric susceptibility): 96 s on 16 vCPUs (Intel Xeon)."]}}